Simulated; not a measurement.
{"step": "SiBr2CH3* → CH3* + SiBr2*", "face": "ScSi(010)", "about": "Part of a network of reactions for the thermal atomic layer deposition of ScSi on itself. The slab was cut from the crystal at rev-vdW-DF2's lattice (a = 3.975, b = 9.870, c = 3.658 Å), and is 7.6 Å thick, with its lowest 50% of atoms held and Sc and Si outermost. In rev-vdW-DF2 it had the lowest surface energy of 26 endings of 9 low-index faces that aren't polar, each in its smallest cell, at chemical potentials midway between those of the film's equilibria with its two neighbouring solids. In rev-vdW-DF2's tests of this slab with Cl, CO and an adatom, a finer k-mesh than the energies' moved an energy of adsorption by up to 0.01 eV (0.6%), a wider cell (where the site was the same) by 0.007 eV (0.3%), and more held layers by 0.02 eV (1.1%), where the percentages are of those energies' mean size. Its low work function can bring the program's warning of density in the vacuum, but 7.5 Å more vacuum moved the energies of HN(CH₃)₂, CH₃ and Br by at most 0.001 eV (0.1% of their binding).", "method": "Plane-wave PAW DFT in our DFT code. rev-vdW-DF2 made the structures and vibrations, from starts that learned potentials proposed, and r²SCAN+rVV10, optB88-vdW and RPBE are single points on those structures. optB88-vdW is close kin to rev-vdW-DF2, so their agreement shows little, and RPBE has no dispersion, so it binds large fragments too weakly. A star marks what is adsorbed. Each fragment is alone in its cell on a clean face, where a film that grows is crowded and rough. Energies are electronic, with no zero-point energy unless they say so. The slab is Sc32Si32, with its lowest 32 atoms held, in a cell of 1.16 nm² by 25 Å, with a dipole correction. Its k-mesh is 2×2 shifted for structures and 3×3 for energies, which are extrapolated from a Gaussian smearing of 0.2 eV. Each energy had a search for lower electronic states. rev-vdW-DF2's also tested for a magnet, and the other methods have spin only where it found one. Wavenumbers are with the slab held still, so by the reduced mass the stretch of a bond to one of its atoms is too low, by up to about half where that atom is much the lighter. Reactants and products are each at their lowest found, and apart, from runs that aren't among those timed here. Atoms count as bonded within 1.22 times the sum of their covalent radii plus 0.1 Å, and hollows of different stacking aren't told apart.", "search": "The learned potential PET-MAD began 36 scans and 80 guesses with the bonds half made, and refined the lowest. Another learned potential climbed from 32 copies of the lowest tops. DFT tried 3 of the lowest paths, and a lower one may exist. Moves between sites and conformers are taken to be faster than the step. One calculator jumped between all these structures, which is the likely cause of any warning on its trajectory's energy.", "known_errors": ["Against 15 barriers of small molecules on Ru, Rh, Ir and NiAl, derived from measurements (three are those of functionals that match molecular beams, one of them RPBE), the mean absolute error was 0.41 eV (46% of the mean size) in rev-vdW-DF2, 0.50 (55%) in r²SCAN+rVV10, 0.35 (39%) in optB88-vdW and 0.16 (18%) in RPBE. On average rev-vdW-DF2 put the 7 from the gas 0.56 eV (77%) too low, the 5 splittings on the surface 0.29 eV (31%) too low and the 3 recombinations 0.28 eV (22%) too high. In rev-vdW-DF2, 29 differences between them of over 0.2 eV (0.87 on average) were 58% off, and 86% had the right sign. So rev-vdW-DF2 missed our pass mark (0.2 eV and 25%, with differences under 50% off and 85% right in sign). RPBE met it. Trends between faces are barely tested. No measured case had a halogen, a precursor or a large ligand, or was on Mo or a silicide.", "A random 162 steps were searched again on PET-MAD alone, about three times as hard and from another seed. In rev-vdW-DF2 its top was over 0.1 eV lower (about 14% of a typical barrier) in 24, and that much higher in 11. Only 10 of the lower ones were converged saddles that lead to the products, and those were at most 0.5 eV lower.", "As a test of the program alone, VASP made r²SCAN+rVV10 single points on the same structures for 1099 steps of smaller fragments without spin. Its barriers differed from our DFT code's by a mean 0.004 eV (0.6% of their mean size), and by at most 0.03."], "outcome": "On the lowest proposed path DFT couldn't converge this step's saddle, so the barrier is only an estimate, which may be too high or too low. The top is no stationary point: DFT relaxed it with its reacting coordinates held where PET-MAD's path was highest, and with springs on any other bond within the adsorbate that was about to part. ", "reaction_energy_eV": {"rev-vdW-DF2": -0.25, "r²SCAN+rVV10": -0.18, "optB88-vdW": -0.27, "RPBE": -0.16, "range": "0.11 eV, 51% of their mean size (0.09 eV without RPBE)", "signs": "agree"}, "in_rev-vdW-DF2": {"apart": {"SiBr2CH3*": "C to 1 Sc; H to 1 Sc; Si to 2 Sc; Br to 2 Sc", "SiBr2*": "Br to 2 Sc (×2); Si to 4 Sc and 1 Si", "CH3*": "C to 2 Sc"}, "at_the_top": {"bonds_to_the_slab_Å": {"C1–Sc(s)": [2.21], "Si5–Si(s)": [2.39], "Si5–Sc(s)": [3.05, 3.17, 3.25], "Br6–Sc(s)": [2.56], "Br7–Sc(s)": [2.55]}, "own_bonds_Å": {"C1–H2": 1.09, "C1–H3": 1.11, "C1–H4": 1.11, "Si5–Br6": 2.78, "Si5–Br7": 2.77}, "bader_charge_e": -1.6, "bader_charges_e": {"C1": -0.46, "H2": 0.03, "H3": -0.04, "H4": -0.05, "Si5": 0.16, "Br6": -0.63, "Br7": -0.61}, "work_function_eV": {"clean": 2.93, "with_it": 4.2}, "d_band_centre_of_the_bonded_atoms_when_clean_eV": 1.38, "largest_move_of_a_slab_atom_Å": 0.29, "wavenumbers_cm-1": "183i 24 28 38 64 89 105 111 127 153 173 227 258 377 461 1012 1322 1374 2801 2882 3071", "structure_Å": "C1 0.00 0.00 2.50; H2 -0.52 -0.04 3.45; H3 0.74 -0.83 2.47; H4 0.54 0.97 2.44; Si5 -2.95 0.00 1.87; Br6 -2.84 2.66 2.66; Br7 -2.52 -2.63 2.65; Sc(s) -0.12 -0.07 0.29; Si(s) -2.76 -0.11 -0.51; Sc(s) -5.43 -0.10 0.10; Sc(s) -2.96 2.63 0.11; Sc(s) -2.55 -2.81 0.11"}}, "notes": ["Past the top further bonds part, to give CH3* + 2 Br* + Si*, so the path doesn't end at the equation's products, and any backward rate follows only from detailed balance."], "run_times": ["a search for a fragment's poses with the learned potential PET-MAD (71 atoms): 545 s on 16 vCPUs (Intel Xeon).", "a search for a step's saddles with the learned potential PET-MAD (71 atoms): 2,121 s on 16 vCPUs (AMD EPYC).", "rev-vdW-DF2 search for a saddle and its ends in our DFT code, with the learned potential PET-MAD choosing the steps, 2 runs (71 atoms): 965 to 4,090 s each on 16 vCPUs (Intel Xeon).", "rev-vdW-DF2 relaxation of a slab in our DFT code (64 atoms): 66 s on 16 vCPUs (Intel Xeon).", "rev-vdW-DF2 single point on a slab in our DFT code, with a search for lower electronic states, 3 runs (64 to 71 atoms): 26 to 242 s each on 16 vCPUs (AMD EPYC, Intel Xeon).", "r²SCAN+rVV10 single point on a slab in our DFT code, with a search for lower electronic states, 2 runs (64 to 71 atoms): 99 to 181 s each on 16 vCPUs (AMD EPYC, Intel Xeon).", "optB88-vdW single point on a slab in our DFT code, with a search for lower electronic states, 2 runs (64 to 71 atoms): 34 to 48 s each on 16 vCPUs (AMD EPYC).", "RPBE single point on a slab in our DFT code, with a search for lower electronic states, 2 runs (64 to 71 atoms): 48 to 49 s each on 16 vCPUs (Intel Xeon).", "searches for saddles and their ends with a learned potential, and not DFT (71 atoms): 27 s on one shared H100.", "rev-vdW-DF2 force constants of an adsorbate by finite differences in our DFT code, 2 runs (71 atoms): 188 to 245 s each on 16 vCPUs (AMD EPYC)."]}